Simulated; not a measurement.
{"formula": "Rb2Na2BaF7", "space_group": "C2/m", "property": "relaxed structure and formation energy", "method": {"name": "r²SCAN", "program": "dft", "known_error": "On oxides and halides in our tests, it missed measured formation enthalpies by 0.07 eV per atom and volumes by 1% on average. Its competing phases and elements may have used any of our builds. Put on one zero, their energies agreed within 0.13 meV per atom in nine of ten, but about one magnetic run in fifty ended in another state."}, "notes": ["A learned potential took the relaxation's first steps, and DFT finished it. No distortion of lower symmetry was looked for, except any that an order of spins or orbitals brings, so the crystal may be unstable against one.", "The hull is built from a list of measured and predicted phases of these elements, in the same method. Most of those were relaxed by a learned potential and then loosely by DFT, which in a few left the potential's cell as it was.", "A label such as F1 counts that element's sites, in the structure's order.", "The formation energy is relative to bcc Rb, bcc Na, bcc Ba and F₂ molecules.", "Our list of phases has no other structure of this formula, so none was compared.", "Where the moments lie on non-metals, the gap in r²SCAN can be far narrower than a hybrid functional's.", "r²SCAN can choose the wrong magnetic order, or give one to a crystal that really has none."], "caution": "Some of these results are doubtful; see the notes after them.", "structure": {"cell": {"a": 23.005, "b": 4.391, "c": 4.084, "beta": 96.36}, "sites": [["Rb", "4i", 0.1855, 0, 0.2031], ["Na", "4i", 0.398, 0, 0.3607], ["Ba", "2a", 0, 0, 0], ["F", "2d", 0, 0.5, 0.5], ["F", "4i", 0.0843, 0, 0.6105], ["F", "4i", 0.3038, 0, 0.28], ["F", "4i", 0.4329, 0, 0.8762]], "relaxed_in": "r²SCAN", "before_relaxation": {"source": "a calculated one from the Alexandria database", "space_group": "I4/mmm", "cell": {"a": 4.337, "c": 22.884}, "sites": [["Rb", "4e", 0, 0, 0.1816], ["Na", "4e", 0, 0, 0.4003], ["Ba", "2a", 0, 0, 0], ["F", "2b", 0, 0, 0.5], ["F", "4e", 0, 0, 0.3023], ["F", "8g", 0, 0.5, 0.0808]]}}, "values": {"formation_energy_eV_per_atom": -2.967, "energy_above_hull_meV_per_atom": 51, "cohesive_energy_eV_per_atom": 3.95, "band_gap_eV": 0.25, "gap_is_direct": true, "least_direct_gap_eV": 0.25, "density_g_per_cm3": 3.95, "volume_Å3_per_atom": 17.08, "magnetic_order": "ferromagnetic", "kind_of_order_is_decided_in_this_method": false, "net_moment_μB_per_formula_unit": 1.0, "dimensions_of_bonding": 3, "is_polar": false, "nearest_neighbours_Å": {"Na–F": 2.16, "F–F": 2.29, "Ba–F": 2.64, "Rb–F": 2.71}, "neighbours": {"Rb": "7 F at 2.71 to 3.17 Å [2 more F at 3.49 Å]", "Na": "6 F at 2.16 to 2.35 Å [NaF₆ octahedron, angles 61 to 114°]", "Ba": "12 F at 2.64 to 3.00 Å [distorted BaF₁₂ cuboctahedron]", "F1": "2 F at 2.29 Å, 2 Na at 2.35 Å and 4 Ba at 3.00 Å", "F2": "2 Na at 2.23 Å (159° apart), 2 Ba at 2.64 and 2.98 Å and 2 Rb at 3.01 and 3.17 Å", "F3": "1 Na at 2.16 Å and 5 Rb (1 at 2.71, 2 at 2.98 and 2 at 3.04 Å)", "F4": "2 Na at 2.17 and 2.22 Å (137° apart) and 2 Ba at 2.70 Å"}, "shortest_distances_of_other_pairs_Å": {"Rb–Na": 3.53, "Na–Ba": 3.64}, "lowest_mixture_of_other_formulas": [{"formula": "NaF", "space_group": "Fm-3m", "share_of_atoms": 0.333, "formation_energy_eV_per_atom": -2.951, "structure_is_from": "the Materials Project"}, {"formula": "BaF2", "space_group": "Fm-3m", "share_of_atoms": 0.25, "formation_energy_eV_per_atom": -4.183, "structure_is_from": "the Materials Project"}, {"formula": "RbF2", "space_group": "I4/mmm", "share_of_atoms": 0.25, "formation_energy_eV_per_atom": -2.038, "structure_is_from": "Alexandria"}, {"formula": "RbF", "space_group": "Fm-3m", "share_of_atoms": 0.167, "formation_energy_eV_per_atom": -2.87, "structure_is_from": "the Materials Project"}], "energy_above_that_mixture_meV_per_atom": 51}, "notes_on_the_results": {"notes": ["The crystal's relaxation began in space group I4/mmm with 12 atoms in the primitive cell, and didn't keep that symmetry.", "Through its 6 F, Na shares faces with 4 Ba, and corners with 5 Na (Na–F–Na 137 to 180°). Through its 12 F, Ba shares faces with 8 Na and 4 Ba, and corners with 4 Ba. That count leaves out Rb.", "The magnetic order is undecided, since the lowest states are too close to rank with confidence.", "The band gap is direct, at a point near k = (0, 0.5, 0.5). Both edges of the gap belong to the minority spin. The conduction bands are as low at the zone-boundary point k = (0.5, 0.5, −0.5), to within 0.01 eV. Here k is in the reciprocal axes of the conventional cell."]}, "run_times": {"relaxation_and_ground_state": ["The learned potential PET-MAD, first guess at the structure, which DFT may not use (12 atoms): 12 s on 4 vCPUs (Intel Xeon).", "r²SCAN single point, 6 runs: from 8 s (12 atoms, 100 k-points, light settings) to 27 s (24 atoms, 50 k-points, spin-polarised, light settings) on 4 vCPUs (Intel Xeon), summing to 1.8 min.", "r²SCAN single point, 11 runs (spin-polarised): from 8 s (12 atoms, 8×8×8 k-mesh, light settings) to 82 s (48 atoms, 128 k-points, light settings) on 16 vCPUs (Intel Xeon), summing to 6.2 min.", "r²SCAN relaxation, 3 runs (spin-polarised): from 13 s (12 atoms, 243 k-points, 6 steps) to 5.8 min (48 atoms, 60 k-points, 14 steps) on 16 vCPUs (Intel Xeon), summing to 7.0 min.", "r²SCAN single point with band energies, 2 runs (12 atoms, 200 k-points, spin-polarised): 11 s (bands at 38 k-points) and 32 s (bands at 166 k-points) on 16 vCPUs (Intel Xeon).", "Together these used 3.8 vCPU-hours."]}}